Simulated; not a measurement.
{"formula": "Pd8P2Te", "space_group": "C2/m", "property": "band gap", "method": {"name": "HSE06, without phonons or spin–orbit coupling, but for the values that name the coupling", "program": "dft", "known_error": "In our tests HSE06 closed several narrow gaps, of up to 0.3 eV, and an optical one of 0.75 eV. A zero can also be false where the real crystal has a lower symmetry."}, "notes": ["The calculation keeps the crystal's symmetry, so it could miss a gap that needs orbitals or charges to order, or atoms to pair."], "structure": {"cell": {"a": 15.007, "b": 3.941, "c": 6.275, "beta": 113.21}, "sites": [["Pd", "4i", 0.0941, 0, 0.4746], ["Pd", "4i", 0.1819, 0, 0.9737], ["Pd", "4i", 0.3022, 0, 0.6764], ["Pd", "4i", 0.4555, 0, 0.2462], ["P", "4i", 0.3154, 0, 0.3205], ["Te", "2a", 0, 0, 0]], "relaxed_in": "r²SCAN", "starting_structure": "a calculated one from the Alexandria database"}, "values": {"band_gap_eV": 0.0, "band_gap_with_spin_orbit_eV": 0.0}, "ground_state": {"method": "r²SCAN", "program": "dft", "energy_above_hull_meV_per_atom": 51, "band_gap_eV": 0.0, "band_gap_with_spin_orbit_eV": 0.0, "magnetic_order": "none"}, "notes_on_the_results": {"notes": ["When HSE06 is made self-consistent with spin–orbit coupling, there is still no gap."]}, "run_times": {"this_property": ["HSE06 single point with band energies (11 atoms, 135 k-points, bands at 12 k-points): 30 s on 16 vCPUs (AMD EPYC).", "HSE06 single point (11 atoms, 135 k-points): 35 s on 16 vCPUs (Intel Xeon).", "r²SCAN+SOC single point with band energies (11 atoms, 200 k-points, with a search for the band edges over many further k-points): 47 s on 16 vCPUs (Intel Xeon).", "HSE06+SOC single point with band energies (11 atoms, 135 k-points, bands at 4 k-points): 7.0 min on 32 vCPUs (Intel Xeon).", "Together these used 4.2 vCPU-hours."]}}